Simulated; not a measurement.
{"formula": "Cs3Sr2UTe6", "space_group": "C2/m", "property": "lattice thermal conductivity", "of": {"temperature_K": 300}, "method": {"name": "the phonons' Boltzmann equation with three-phonon, four-phonon and isotope scattering but none by spins, and wave-like tunnelling between branches, on forces from r²SCAN+rVV10", "program": "The DFT code, phono3py 4.13 and FourPhonon 1.3, with our own scripts for the force constants", "known_error": "In our test of r²SCAN near 300 K on 44 crystals that are bonded in three dimensions, it lay typically 13% above single crystals' measured values and 50% above polycrystals', and one in ten was off by a factor of 2. None of those was a metal or a magnet, or held hydrogen."}, "notes": ["The crystal is taken as perfectly ordered, and any mixing of its elements on one kind of site, as in a solid solution, would usually lower the conductivity, and greatly if their masses differ widely.", "The conductivity is a mean over directions, for the perfect lattice as it is at 0 K, whether or not that survives to this temperature.", "The strongest bonds set the cubic forces' share, which says little of a loosely held atom.", "The carriers' medians are weighted by the heat that each mode carries, and that of the free path needn't be the product of the other two. These medians follow whichever modes still carry the heat, so more scattering can raise them.", "Branches are counted from the lowest at each wavevector.", "The phonons' mesh has 810 wavevectors, and a listed mode's share of the heat is that of all its equivalent wavevectors together. The modes nearest Γ also stand for the longer waves that the mesh misses, so their shares, and those of the lowest frequencies, depend on the mesh.", "Tunnelling between branches is in the conductivity, and is left out of the shares of the heat and of the medians.", "An element's sites are numbered in the order in which the structure lists them.", "The heat capacity and the diffusivity too are the vibrations' alone.", "Wavevectors q are in the reciprocal axes of the conventional cell. After ≡ comes the shortest equivalent one.", "The vibrations are calculated without spin–orbit coupling, which can shift them with such heavy atoms.", "The remaining notes are on the crystal's structure and ground state.", "A partly filled 5f shell has several states in r²SCAN, and a calculation can end in one that is up to 0.1 eV per atom above the lowest, with another gap and another ranking of the magnetic orders.", "The ground state's moments on uranium are the spins alone, without the orbital moments that spin–orbit coupling brings. The real moments on uranium, and their order, may be quite different, or they may vanish.", "With moments on an open 5f shell, the gap in r²SCAN+rVV10 was typically one to two thirds of HSE06's in our tests, both without spin–orbit coupling, which may narrow them.", "r²SCAN+rVV10 can choose the wrong magnetic order, or give one to a crystal that really has none."], "caution": "Some of these results are doubtful; see the notes after them.", "structure": {"cell": {"a": 8.166, "b": 14.097, "c": 9.206, "beta": 107.03}, "sites": [["Cs", "2a", 0, 0, 0], ["Cs", "4g", 0, 0.3224, 0], ["Sr", "4h", 0, 0.1651, 0.5], ["U", "2d", 0, 0.5, 0.5], ["Te", "4i", 0.2643, 0, 0.7006], ["Te", "8j", 0.2169, 0.3475, 0.6948]], "relaxed_in": "r²SCAN+rVV10", "starting_structure": "a calculated one from the Alexandria database"}, "values": {"conductivity_W_per_m_K": 1.2, "conductivity_by_axis_W_per_m_K": {"a": 1.3, "b": 1.1, "c": 1.2}, "principal_conductivities_W_per_m_K": [1.1, 1.1, 1.3], "isotopically_pure_conductivity_W_per_m_K": 1.2, "conductivity_in_100_nm_grains_W_per_m_K": 0.91, "conductivity_by_axis_within_one_100_nm_grain_W_per_m_K": {"a": 0.98, "b": 0.83, "c": 0.96}, "frequency_below_which_heat_is_carried_in_100_nm_grains_cm-1": {"50%": 32, "90%": 72}, "percent_of_heat_by_the_lowest_three_branches_in_100_nm_grains": 60, "lattice_thermal_diffusivity_mm2_per_s": 1.2, "isochoric_heat_capacity_MJ_per_m3_K": 0.97, "heat_carriers": {"median_free_path_nm": 18, "median_speed_km_per_s": 1.4, "median_lifetime_ps": 12, "percent_of_heat_capacity_that_carries_half_the_heat": 2.2}, "frequency_below_which_heat_is_carried_cm-1": {"50%": 27, "90%": 68}, "percent_of_heat_by_frequency_cm-1": {"0 to 10": 8, "10 to 20": 25, "20 to 30": 24, "30 to 40": 15, "40 to 50": 10, "50 to 60": 5, "60 to 70": 5, "70 to 80": 4, "80 to 90": 2, "over 90": 4}, "percent_of_heat_by_branch": {"1": 30, "2": 21, "3": 17, "4": 3, "5": 3, "6": 3, "7 to 36": 23}, "modes_that_carry_the_most_heat": [{"branch": 3, "at": "q = (1/9, 0, 0)", "equivalent_wavevectors": 2, "frequency_cm-1": 12, "speed_km_per_s": 2.6, "lifetime_ps": 90, "percent_of_heat": 2.2}, {"branch": 1, "at": "q = (0, 1/5, 1/9)", "equivalent_wavevectors": 4, "frequency_cm-1": 9, "speed_km_per_s": 1.6, "lifetime_ps": 120, "percent_of_heat": 2.0}, {"branch": 3, "at": "q = (0, 0, 1/9)", "equivalent_wavevectors": 2, "frequency_cm-1": 12, "speed_km_per_s": 2.8, "lifetime_ps": 62, "percent_of_heat": 1.5}, {"branch": 1, "at": "q = (1/9, 1/5, 0)", "equivalent_wavevectors": 4, "frequency_cm-1": 9, "speed_km_per_s": 1.4, "lifetime_ps": 110, "percent_of_heat": 1.3}, {"branch": 2, "at": "q = (1/9, 0, −1/9)", "equivalent_wavevectors": 2, "frequency_cm-1": 7, "speed_km_per_s": 1.4, "lifetime_ps": 190, "percent_of_heat": 1.3}, {"branch": 3, "at": "q = (0, 1/5, 0)", "equivalent_wavevectors": 2, "frequency_cm-1": 13, "speed_km_per_s": 2.7, "lifetime_ps": 42, "percent_of_heat": 1.2}, {"branch": 1, "at": "q = (1/9, 0, 1/9)", "equivalent_wavevectors": 2, "frequency_cm-1": 10, "speed_km_per_s": 1.5, "lifetime_ps": 190, "percent_of_heat": 1.1}, {"branch": 1, "at": "q = (0, 1/5, 0)", "equivalent_wavevectors": 2, "frequency_cm-1": 6, "speed_km_per_s": 1.2, "lifetime_ps": 190, "percent_of_heat": 1.0}], "heat_capacity_weighted_anharmonic_linewidth_percent_of_frequency": 1.9, "cubic_forces_at_classical_thermal_displacements_percent_of_harmonic": 23, "four_phonon_percent_of_heat_carrying_phonons_scattering": 11, "tunnelling_percent_of_conductivity": 9}, "ground_state": {"method": "r²SCAN+rVV10", "program": "dft", "energy_above_hull_meV_per_atom": 6, "magnetic_order": "antiferromagnetic"}, "notes_on_the_results": {"notes": ["The force constants were fitted to the forces in 58 randomly displaced supercells, without the long-range forces of Born charges, which couldn't be calculated.", "The direction of the lowest principal value lies along b.", "The forces are those of the antiferromagnetic state that was calculated, at 0 K. Its spins then have less symmetry than the crystal, so the fit averages the force constants over their domains, and misses the harmonic forces by 1.0%. Heat that the spins carry is left out, and so is their scattering of phonons. That scattering would lower the lattice's part, above all where the spins are disordered. In our test at 300 K, MnF₂, MnO and MnTe, and NiO and Fe₂O₃ with a U, came out at 0.7 to 1.4 times their measured conductivities, but Cr₂O₃ at 3.4 times.", "The conductivity would be 14% higher without four-phonon scattering, and unchanged in the relaxation-time approximation.", "Our own correction for the longest sound waves, which phono3py's mesh samples poorly, gives 7% of the conductivity.", "The grains' walls are taken to scatter every phonon. The conductivity in grains includes 0.11 W/(m K) of tunnelling, which was calculated again with the walls' scattering added to the modes' widths. The values by axis within one grain include tunnelling.", "Tunnelling isn't calculated again for the mean values without four-phonon scattering and with one isotope of each element, but is held at 0.11 W/(m K).", "By the fitted force constants, the lowest optical mode at Γ is 40 cm⁻¹, with 90% of its kinetic energy on Cs (87% on Cs1); and the lowest mode of the waves that double the cell, at the zone-boundary point q = (1, 0, 0) ≡ (0, 1, 0), is 23 cm⁻¹, with 42% of its kinetic energy on Cs (30% on Cs1 and 12% on Cs2), 38% on Te (19% on Te1 and 19% on Te2) and 15% on U. Under 40 cm⁻¹ the fit can be off by tens of cm⁻¹, and can hide a weak instability. A mode can be low because its atoms are heavy, so these shares needn't show which atom is held most loosely.", "A separate calculation of its harmonic spectrum, by frozen waves, found no imaginary mode at its own wavevectors."]}, "run_times": {"this_property": ["Drawing of randomly displaced supercells: 1 s on 4 vCPUs (AMD EPYC).", "r²SCAN+rVV10 single point, 62 runs (spin-polarised): from 93 s (72 atoms, 4 k-points) to 18 min (120 atoms, 2×2×2 k-mesh) on 16 vCPUs (Intel Xeon), summing to 4.3 h.", "PBEsol+U single point, 4 runs (24 atoms, spin-polarised): from 75 s (12 k-points) to 4.9 min (64 k-points) on 16 vCPUs (Intel Xeon), summing to 13 min.", "PBEsol+U single point, 2 runs (24 atoms, 8 k-points, spin-polarised, light settings): 2.5 to 2.9 min each on 4 vCPUs (Intel Xeon).", "PBEsol+U search for the lowest filling of the orbitals, 2 runs (24 atoms, 4 k-points, spin-polarised, light settings): 47 to 84 s each on 4 vCPUs (Intel Xeon).", "PBEsol+U relaxation, with its SCF unconverged (24 atoms, 24 k-points, spin-polarised): 3.9 min on 16 vCPUs (Intel Xeon).", "PBEsol+U relaxation, 2 runs (24 atoms, spin-polarised): 7.7 min (48 k-points, 2 steps) and 26 min (24 k-points, 7 steps) on 16 vCPUs (Intel Xeon).", "PBEsol+U single point with band energies, 4 runs (24 atoms, 48 k-points, spin-polarised): from 1.7 min (bands at 15 k-points) to 5.0 min (bands at 109 k-points) on 16 vCPUs (Intel Xeon), summing to 13 min.", "phono3py and FourPhonon, phonon Boltzmann transport with three-phonon scattering and randomly sampled four-phonon processes, after a fit of force constants to given forces (12 atoms, 810 three-phonon q-points): 8.8 min on 16 vCPUs (AMD EPYC).", "Together these used 89 vCPU-hours."]}}